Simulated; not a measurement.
{"formula": "SnGe7", "space_group": "P-43m", "property": "surface energy and work function", "of": {"face": "(1 0 0)", "terminations": ["SnGe, with 2 Ge at 1.50 Å beneath it as cut", "2 Ge, with 2 Ge at 1.40 Å and 2 Ge at 2.80 Å beneath it as cut"]}, "method": {"name": "r²SCAN on a slab", "program": "dft", "known_error": "In our r²SCAN tests, work functions were 0.2 eV too low on average and up to 0.7 (37 faces of 16 crystals), and five elements' mean surface energies within 21% of measurement; compounds' are untested."}, "notes": ["The surface stress is rough: in our test on one face of a metal, it went from 0.8 to 1.9 N/m with the mesh and the thickness.", "The cut breaks 6.0 Ge–Ge (2.48 Å) and 6.0 Sn–Ge (2.59 Å) bonds per nm², for the two new faces together.", "The slab's two sides differ, so its energy and stress are their means, and any pair of numbers is in the order of the terminations.", "The slab is bare and stoichiometric. A learned potential (PET-OMat) chose its cut and starting positions, from which r²SCAN relaxed it, with its middle held. A reconstruction may have been missed, and no other thickness was tried.", "The values leave out spin–orbit coupling.", "The remaining notes are on the crystal's structure and ground state.", "r²SCAN puts grey tin, the reference for Sn, about 0.1 eV per atom too far below white tin, the metal (against the real difference in Mehl et al., arXiv:2010.07168). So a metal's formation energy can be about 0.1 eV too high for each Sn atom, as our fit to measured intermetallics also finds, with a wide scatter. That changes its energy above the hull only where elemental Sn is a competing phase."], "caution": "Some of these results are doubtful; see the notes after them.", "structure": {"cell": {"a": 5.795}, "sites": [["Sn", "1a", 0, 0, 0], ["Ge", "3c", 0, 0.5, 0.5], ["Ge", "4e", 0.2584, 0.2584, 0.2584]], "relaxed_in": "r²SCAN", "starting_structure": "an ordered model of a disordered alloy, made by putting other elements into a structure from the Materials Project or the Crystallography Open Database and relaxing it with the learned potential PET-OMat", "slab": {"atoms": 48, "thickness_A": 17.4, "surface_cell": {"a": 8.19, "b": 8.19, "gamma": 90.0}}}, "values": {"mean_surface_energy_J_per_m2": 0.99, "work_function_eV": [4.63, 4.61], "mean_tensile_surface_stress_averaged_over_directions_N_per_m": 1.1, "outer_atoms_move_out_from_slab_middle_A": [{"Sn": 0.39, "Ge": -0.68}, {"Ge": {"least": -0.53, "greatest": 0.24}}]}, "ground_state": {"method": "r²SCAN", "program": "dft", "energy_above_hull_meV_per_atom": 35, "magnetic_order": "none"}, "notes_on_the_results": {"notes": ["Relaxing forms new Ge–Ge bonds of 2.67 Å in place of severed ones, and doubles the face's cell.", "It moves Ge atoms by up to 1.1 Å, so the values are of a face that has rearranged, and may no longer end as it was cut.", "Another cut of this face gives 1.01 J/m².", "Another cut of this face gives 1.02 J/m².", "The remaining notes are on the crystal's structure and ground state.", "The ground state's bands, in r²SCAN, touch or overlap only slightly, and that functional can close a real gap."]}, "run_times": {"this_property": ["The learned potential PET-OMat, first guess at the structure, which DFT may not use (8 atoms): 7 s on 4 vCPUs (Intel Xeon).", "The learned potential PET-OMat, screening and relaxations of candidate slabs, 3 runs (at most 112 atoms): from 36 s (1 face) to 2.8 min (9 faces) on 16 vCPUs (AMD EPYC), summing to 4.6 min.", "r²SCAN relaxation in a fixed cell, 5 runs (cell with vacuum): from 46 s (32 atoms, 25 k-points, 7 steps) to 2.8 min (48 atoms, 28 k-points, 6 steps) on 16 vCPUs (AMD EPYC), summing to 8.9 min.", "r²SCAN single point, 7 runs: from 25 s (16 atoms, 588 k-points) to 2.4 min (48 atoms, 50 k-points, cell with vacuum) on 16 vCPUs (AMD EPYC), summing to 8.7 min.", "r²SCAN single point, 2 runs (8 atoms): 69 s (980 k-points) and 90 s (1,120 k-points) on 4 vCPUs (AMD EPYC).", "r²SCAN single point with band energies, 2 runs (48 atoms, 50 k-points, bands at 18 k-points, cell with vacuum): 2.5 to 3.0 min each on 16 vCPUs (AMD EPYC).", "Together these used 7.6 vCPU-hours.", "These runs were for 5 cuts of its faces together."]}}